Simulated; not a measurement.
{"formula": "La2Ga2Sn", "space_group": "P4/mbm", "property": "Mössbauer parameters", "of": {"nucleus": "119Sn"}, "method": {"name": "r²SCAN", "program": "dft", "known_error": "In our tests its isomer shifts missed 27 measured ones by 0.12 mm/s on average, and its splittings were typically a quarter off, and too large for tin(II)."}, "notes": ["The parameters are for atoms at rest. Velocities are for the γ ray of 23.87 keV. The splitting has the sign of eQVzz, for the excited level's tabulated quadrupole moment Q of −132 mb (Stone, IAEA, INDC(NDS)-0833, 2021).", "The isomer shift is against CaSnO₃ or SnO₂, from the density at the nucleus by a straight line that is fitted to the measured shifts of 27 sites. How well it ranks similar crystals hasn't been tested.", "Spin–orbit coupling is left out, which can move the gradients at and beside Sn. In our tests it moved some heavy elements' by next to nothing, and Bi's in Bi₂Se₃ by over half."], "values": {"sites": {"Sn": {"isomer_shift_mm_per_s": 1.91, "quadrupole_splitting_mm_per_s": 1.27, "Vzz_1e21_V_per_m2": -15.3, "asymmetry": 0, "Vzz_axis": "along c"}}}, "structure": {"cell": {"a": 7.487, "c": 4.709}, "sites": [["La", "4g", 0.1742, 0.6742, 0], ["Ga", "4h", 0.379, 0.879, 0.5], ["Sn", "2b", 0, 0, 0.5]], "relaxed_in": "r²SCAN", "starting_structure": "a calculated one from the Alexandria database"}, "ground_state": {"method": "r²SCAN", "program": "dft", "energy_above_hull_meV_per_atom": 99, "magnetic_order": "none"}, "notes_on_the_results": {"notes": ["By Löwdin's projections, Sn's valence shell holds 1.31 s and 2.70 p electrons, of which the p orbital along the axis of Vzz holds 1.08 electrons, and the two across it 0.81 each on average. These counts move charge from anions to cations, so they compare only between sites with like neighbours, and to about 0.03 electron. In our tests such counts followed large changes of a gradient, but not always those of about 10%. In a few test crystals an s electron was worth about +3.6 mm/s of shift, and a p electron −0.4."]}, "run_times": {"this_property": ["r²SCAN single point with electric field gradients, 2 runs (10 atoms): 13 s (700 k-points) and 41 s (1,536 k-points) on 16 vCPUs (Intel Xeon).", "r²SCAN single point (10 atoms, 350 k-points): 42 s on 4 vCPUs (Intel Xeon).", "Together these used 17 vCPU-minutes."]}}